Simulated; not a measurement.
{"formula": "Cu2GaAlTe4", "space_group": "I-4", "property": "surface energy and band edges", "of": {"face": "(1 1 0)", "terminations": ["CuAlTe2, with CuGaTe2 at 2.12 Å beneath it as cut", "CuGaTe2, with CuAlTe2 at 2.12 Å beneath it as cut"]}, "method": {"name": "r²SCAN+rVV10 on a slab, with HSE06 for the band edges that are marked so", "program": "dft", "known_error": "In our tests on ten faces, ionisation energies were on average 0.4 eV off in HSE06 and 0.8 in r²SCAN, and up to 1.1 and 1.7 too low (MgO), and seven faces' affinities 0.3 and 0.4 eV off on average, and up to 0.9 and 1.2; the surface energy is untested."}, "notes": ["The cut breaks 3.9 Cu–Te (2.56 Å), 2.0 Al–Te (2.63 Å) and 2.0 Ga–Te (2.64 Å) bonds per nm², for the two new faces together.", "The slab's two sides differ, so its energy and stress are their means, and any pair of numbers is in the order of the terminations.", "The slab is bare and stoichiometric. A learned potential (PET-OMat) chose its cut and starting positions, from which r²SCAN+rVV10 relaxed it, with its middle held. A reconstruction may have been missed.", "The remaining notes are on the crystal's structure and ground state.", "r²SCAN+rVV10 puts Cu's and Ag's filled d levels too high, so such a compound's gap is typically 0.6 to 1.1 eV too narrow, and can close.", "With spin–orbit coupling a gap in r²SCAN+rVV10 is usually too narrow, so it needn't be nearer the real one than the gap without."], "values": {"mean_surface_energy_J_per_m2": 0.51, "ionisation_energy_eV": [4.91, 4.83], "electron_affinity_eV": [3.94, 3.86], "ionisation_energy_hse06_eV": [5.32, 5.23], "electron_affinity_hse06_eV": [3.73, 3.64], "mean_tensile_surface_stress_averaged_over_directions_N_per_m": 0.5, "outer_atoms_move_out_from_slab_middle_A": [{"Te": {"least": 0.0, "greatest": 0.43}, "Cu": -0.6, "Al": -0.73}, {"Te": {"least": 0.04, "greatest": 0.37}, "Cu": -0.6, "Ga": -0.6}]}, "structure": {"cell": {"a": 6.009, "c": 11.95}, "sites": [["Cu", "2a", 0, 0, 0], ["Cu", "2c", 0, 0.5, 0.25], ["Ga", "2b", 0, 0, 0.5], ["Al", "2d", 0, 0.5, 0.75], ["Te", "8g", 0.2395, 0.2497, 0.1253]], "relaxed_in": "r²SCAN+rVV10", "starting_structure": "a calculated one from the Open Quantum Materials Database", "slab": {"atoms": 40, "thickness_A": 21.2, "surface_cell": {"a": 7.33, "b": 7.33, "gamma": 109.2}}}, "ground_state": {"method": "r²SCAN+rVV10", "program": "dft", "energy_above_hull_meV_per_atom": 1, "magnetic_order": "none"}, "notes_on_the_results": {"notes": ["The values leave out spin–orbit coupling, which takes the crystal's gap from 0.98 to 0.82 eV, and can move both band edges."]}, "run_times": {"this_property": ["The learned potential PET-OMat, first guess at the structure, which DFT may not use (8 atoms): 8 s on 4 vCPUs (Intel Xeon).", "The learned potential PET-OMat, screening and relaxations of candidate slabs, 3 runs (at most 128 atoms): from 53 s (1 face) to 5.8 min (14 faces) on 16 vCPUs (AMD EPYC), summing to 8.2 min.", "r²SCAN+rVV10 single point, 16 runs (cell with vacuum): from 19 s (24 atoms, 9 k-points) to 4.8 min (24 atoms, 81 k-points) on 16 vCPUs, summing to 14 min.", "r²SCAN+rVV10 single point, 7 runs: from 9 s (8 atoms, 60 k-points) to 2.2 min (8 atoms, 891 k-points) on 4 vCPUs, summing to 4.1 min.", "r²SCAN+rVV10 relaxation in a fixed cell, 7 runs (cell with vacuum): from 30 s (24 atoms, 9 k-points, 4 steps) to 1.8 min (32 atoms, 36 k-points, 5 steps) on 16 vCPUs (AMD EPYC), summing to 5.7 min.", "r²SCAN+rVV10 relaxation in a fixed cell (24 atoms, 9 k-points, cell with vacuum, 5 steps): 2.0 min on 4 vCPUs (Intel Xeon 6975P-C).", "r²SCAN+rVV10 relaxation in a fixed cell (24 atoms, 36 k-points, cell with vacuum, 6 steps): 7 s on one H100 GPU.", "r²SCAN+rVV10 single point with band energies, 3 runs (bands at 20 k-points, cell with vacuum): from 53 s (32 atoms, 12 k-points) to 67 s (40 atoms, 9 k-points) on 16 vCPUs (AMD EPYC), summing to 3.0 min.", "r²SCAN+rVV10 single point with band energies, 2 runs (8 atoms, bands at 1 k-point): 8 s (32 k-points) and 10 s (75 k-points) on 4 vCPUs (AMD EPYC).", "HSE06 single point with band energies (8 atoms, 75 k-points, bands at 4 k-points): 38 s on 16 vCPUs (AMD EPYC).", "HSE06 single point, 4 runs (24 atoms, cell with vacuum): from 5.4 min (4 k-points) to 24 min (16 k-points) on 16 vCPUs (AMD EPYC), summing to 43 min.", "Together these used 20 vCPU-hours and 7 s of an H100.", "These runs were for 5 cuts of its faces together."]}}